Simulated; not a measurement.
{"formula": "Ba2MgNbO6", "space_group": "Fm-3m", "property": "optical response and colour of a metal", "method": {"name": "r²SCAN", "program": "dft", "known_error": "In our tests on 21 metals, its reflectance near 633 nm missed the measured one by 4 percentage points in the median, but by 19 to 28 in copper, TiN and AuAl₂, and in an earlier test by 38 in VN."}, "notes": ["The spectrum is that of independent particles, without local fields or spin–orbit coupling. The free electrons' damping isn't calculated, but taken as 0.1 eV. The transitions between bands are smeared by 0.1 eV, and their lifetimes, which would smooth peaks and dips, are left out.", "A reflectance is a flat surface's at normal incidence, and the colour is that of its mirror reflection in daylight. They and ε are means over polarisations. The film is free-standing and has that mean ε, and the sunlight is AM1.5G. The sphere is far smaller than the wavelength, and a value for a range is a mean over photon energy.", "These are the figures of the magnetic order that is given, and can change much with that order. The plasma energy and colour can be far off if the moments are false.", "The lowest plasmon is taken as the first energy at which ε₁ rises through zero with an ε₂ under 2, or under 5 if that zero is sharp. The strongest peak of energy loss can lie far higher.", "The remaining notes are on the crystal's structure and ground state.", "r²SCAN can give a metal moments that are too large, or that the real one lacks, and can choose the wrong order."], "caution": "The crystal's structure or ground state is in some doubt; see the notes after the results.", "values": {"unscreened_plasma_energy_of_free_electrons_eV": 1.81, "lowest_plasmon_eV": 1.19, "interband_onset_eV": null, "width_of_clear_window_above_plasmon_eV": 3.25, "reflectance_percent": {"450 nm": 11, "550 nm": 9, "633 nm": 7, "650 nm": 6}, "permittivity_at_633_nm": {"ε1": 2.8, "ε2": 0.12}, "interband_ε2": {"0.5 eV": 6.5, "0.75 eV": 3.2, "1 eV": 1.1, "1.25 eV": 0.57, "1.5 eV": 0.39, "2 eV": 0.07, "3 eV": 0.06, "5 eV": 5.5}, "colour_CIELAB": {"L*": 35, "a*": -4, "b*": -6, "C*": 7}, "sunlight_absorbed_by_an_opaque_piece_percent": 82, "daylight_through_a_10_nm_film_percent": 97, "absorption_of_a_small_sphere_in_water_um2_per_um3": {"400 to 700 nm": 0.71, "700 to 1350 nm": 8.9}, "mean_interband_ε2_from_800_to_2500_nm": 2.0}, "structure": {"cell": {"a": 8.198}, "sites": [["Ba", "8c", 0.25, 0.25, 0.25], ["Mg", "4a", 0, 0, 0], ["Nb", "4b", 0.5, 0.5, 0.5], ["O", "24e", 0.257, 0, 0]], "relaxed_in": "r²SCAN", "starting_structure": "a calculated one from the Alexandria database"}, "ground_state": {"method": "r²SCAN", "program": "dft", "energy_above_hull_meV_per_atom": 81, "magnetic_order": "ferromagnetic"}, "notes_on_the_results": {"notes": ["With the transitions between bands, the lowest plasmon lies at 1.19 eV, where the mean ε₁ rises through zero and ε₂, with the free electrons' part, is 1.0.", "Up to 8 eV, the mean ε₂ of the transitions between bands has local peaks of 0.20 at 2.6 eV and 5.8 at 5.1 eV. It is already over 1 at 0.3 eV, the lowest energy that is looked at, so no onset is given. But it falls under 1 higher up. Counting only energies below 5 eV, it stays there longest from 1.13 eV, and that stretch ends at 4.44 eV. It stays under 1 from the plasmon up to 4.44 eV, which is a clear window of 3.25 eV.", "Between 0.5 and 5 eV, a small sphere of it in water absorbs with its most prominent peak at 0.90 eV, where its cross-section for each volume is 44 μm² per μm³ and ε is −2.9 + 2.0i. The sphere's plasmon needs ε₁ near −3.5 and a small ε₂.", "The remaining notes are on the crystal's structure and ground state.", "The crystal's carriers and moments are those of holes in its anions' p bands. A functional without exact exchange spreads such holes too far, and so can a hybrid on the same symmetric structure. A real crystal would probably trap them, on single anions or in bonds between two, and not be a magnetic metal."]}, "run_times": {"this_property": ["r²SCAN single point with independent-particle optics (10 atoms, 9×9×9 k-mesh, 99 bands, k·p interpolation between the k-points, spin-polarised): 52 s on 4 vCPUs (AMD EPYC)."]}}